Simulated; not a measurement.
{"formula": "InSn4Se5", "space_group": "Immm", "property": "Mössbauer parameters", "of": {"nucleus": "119Sn"}, "method": {"name": "r²SCAN+rVV10", "program": "dft", "known_error": "In our tests its isomer shifts missed 27 measured ones by 0.12 mm/s on average, and its splittings were typically a quarter off, and too large for tin(II)."}, "notes": ["The parameters are for atoms at rest. Velocities are for the γ ray of 23.87 keV. The splitting has the sign of eQVzz, for the excited level's tabulated quadrupole moment Q of −132 mb (Stone, IAEA, INDC(NDS)-0833, 2021). A site's number counts its element's sites in the structure's order.", "The isomer shift is against CaSnO₃ or SnO₂, from the density at the nucleus by a straight line that is fitted to the measured shifts of 27 sites. How well it ranks similar crystals hasn't been tested.", "Spin–orbit coupling is left out, which can move the gradients at and beside In and Sn. In our tests it moved some heavy elements' by next to nothing, and Bi's in Bi₂Se₃ by over half."], "values": {"sites": {"Sn1": {"isomer_shift_mm_per_s": 3.65, "quadrupole_splitting_mm_per_s": -0.05, "Vzz_1e21_V_per_m2": 0.55, "asymmetry": 0.65, "Vzz_axis": "along b (towards a neighbouring Se)"}, "Sn2": {"isomer_shift_mm_per_s": 3.66, "quadrupole_splitting_mm_per_s": 0.05, "Vzz_1e21_V_per_m2": -0.64, "asymmetry": 0.11, "Vzz_axis": "along b (towards a neighbouring Se)"}}, "mean_isomer_shift_mm_per_s": 3.65}, "structure": {"cell": {"a": 4.237, "b": 5.945, "c": 20.992}, "sites": [["In", "2a", 0, 0, 0], ["Sn", "4i", 0, 0, 0.1985], ["Sn", "4i", 0, 0, 0.3999], ["Se", "2d", 0.5, 0, 0.5], ["Se", "4j", 0.5, 0, 0.0983], ["Se", "4j", 0.5, 0, 0.2988]], "relaxed_in": "r²SCAN+rVV10", "starting_structure": "a calculated one from the Alexandria database"}, "ground_state": {"method": "r²SCAN+rVV10", "program": "dft", "energy_above_hull_meV_per_atom": 64, "magnetic_order": "none"}, "notes_on_the_results": {"notes": ["By Löwdin's projections, Sn1's valence shell holds 1.87 s and 1.76 p electrons, of which the p orbital along the axis of Vzz holds 0.58 electrons, and the two across it 0.59 each on average; Sn2's valence shell holds 1.87 s and 1.75 p electrons, of which the p orbital along the axis of Vzz holds 0.58 electrons, and the two across it 0.58 each on average. These counts move charge from anions to cations, so they compare only between sites with like neighbours, and to about 0.03 electron. In our tests an imbalance of under 0.2 electron followed the gradient poorly. In a few test crystals an s electron was worth about +3.6 mm/s of shift, and a p electron −0.4."]}, "run_times": {"this_property": ["r²SCAN+rVV10 single point with electric field gradients, 2 runs (10 atoms): 19 s (675 k-points) and 28 s (1,620 k-points) on 16 vCPUs (AMD EPYC).", "r²SCAN+rVV10 single point (10 atoms, 336 k-points): 17 s on 16 vCPUs (AMD EPYC).", "Together these used 17 vCPU-minutes."]}}